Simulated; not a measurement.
{"formula": "Ti2NbC3", "space_group": "Pnma", "property": "orbital make-up of the electronic states", "method": {"name": "r²SCAN, with Löwdin's projections of the states", "program": "our DFT code", "known_error": "In our tests on 61 crystals, our DFT code and VASP agreed within 0.05 eV on a centre and 1 point on a share nine times in ten, but another choice of orbitals often changes a share by 10 to 60% of itself, and typically moves a centre by 0.1 eV, or by 0.3 for an early metal's d and 0.7 for a metal's p."}, "notes": ["Our DFT code projects the states on free atoms' orbitals, made orthogonal by Löwdin's method, and our own script averages over energy, so counts and shares are approximate.", "A shell's centre is the mean energy of the middle 80% of its filled states, over all its element's atoms, and its marks are the means around their 10% and 90% points. Its count includes its share of the bonds, so a formally empty shell has one too.", "Energies are from the Fermi level, and states are counted down to −17 eV. A shell may have gaps between its marks, so its centre is a mean and needn't be a level. Weight in a distant band can pull a mark far out, and the centre too.", "Densities of states are of both spins, and are converged to about 5%, except beside narrow peaks and in dips. Those at the Fermi level are averaged over about 0.1 eV, so beside a steep edge they take in its tail.", "The rest of the states lies in shells that aren't named, such as most elements' outer s, or in no orbital, as between the atoms. Most metals' empty p shells aren't projected on, so their neighbours' counts and shares take in part of that weight."], "values": {"filled_shells": {"Ti 3d": {"electrons_per_atom": 2.7, "centre_eV": null, "lower_mark_eV": null, "upper_mark_eV": -1.4}, "Nb 4d": {"electrons_per_atom": 3.9, "centre_eV": null, "lower_mark_eV": null, "upper_mark_eV": -1.9}, "C 2p": {"electrons_per_atom": 3.3, "centre_eV": -3.77, "lower_mark_eV": -5.6, "upper_mark_eV": -1.7}}, "states_at_the_fermi_level_per_eV_per_atom": 0.25, "mean_states_per_eV_per_atom_in_ranges_from_the_fermi_level": {"−1.5 to 0 eV": 0.17, "−0.3 to 0 eV": 0.23, "0 to 0.3 eV": 0.3, "0 to 1.5 eV": 0.39}, "shares_at_the_fermi_level_percent": {"Ti 3d": 44, "C 2p": 28, "Nb 4d": 24, "the rest": 3}, "states_at_the_fermi_level_per_eV_per_atom_of_its_element": {"Ti 3d": 0.33, "Nb 4d": 0.37, "C 2p": 0.14}}, "structure": {"cell": {"a": 6.2, "b": 4.387, "c": 9.296}, "sites": [["Ti", "4c", 0.1242, 0.25, 0.0828], ["Ti", "4c", 0.1234, 0.25, 0.7514], ["Nb", "4c", 0.1272, 0.25, 0.4153], ["C", "4c", 0.3713, 0.25, 0.9151], ["C", "4c", 0.3756, 0.25, 0.2497], ["C", "4c", 0.3777, 0.25, 0.5848]], "relaxed_in": "r²SCAN", "starting_structure": "a calculated one from the Alexandria database"}, "ground_state": {"method": "r²SCAN", "program": "our DFT code", "energy_above_hull_meV_per_atom": 0, "magnetic_order": "none"}, "notes_on_the_results": {"notes": ["Part of Ti 3d lies far down, among the s bands, which pull its lower mark down to −8.6 eV, and can pull its centre too, which comes out at −3.58 eV, so neither is given as a value.", "Part of Nb 4d lies far down, among the s bands, which pull its lower mark down to −10.6 eV, and can pull its centre too, which comes out at −4.69 eV, so neither is given as a value.", "Within 1.5 eV of the Fermi level the density of states, per eV and atom and averaged over about 0.1 eV, is highest (0.57) at the upper end of that range. Within 1.5 eV of the Fermi level it is lowest (0.13) at −0.90 eV."]}, "run_times": {"this_property": ["Our DFT code, r²SCAN single point with density of states (24 atoms, 192 k-points, 1,155-point k-mesh for the density of states): 53 s on 16 vCPUs (AMD EPYC)."]}}